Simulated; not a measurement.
{"formula": "Au5Sn2Ge2", "space_group": "C2/m", "property": "optical response and colour of a metal", "method": {"name": "r²SCAN", "program": "dft", "known_error": "In our tests on 21 metals, its reflectance near 633 nm missed the measured one by 4 percentage points in the median, but by 19 to 28 in copper, TiN and AuAl₂, and in an earlier test by 38 in VN."}, "notes": ["The spectrum is that of independent particles, without local fields or spin–orbit coupling. The free electrons' damping isn't calculated, but taken as 0.1 eV. The transitions between bands are smeared by 0.1 eV, and their lifetimes, which would smooth peaks and dips, are left out.", "A reflectance is a flat surface's at normal incidence, and the colour is that of its mirror reflection in daylight. They and ε are means over polarisations. The film is free-standing and has that mean ε, and the sunlight is AM1.5G. The sphere is far smaller than the wavelength, and a value for a range is a mean over photon energy.", "r²SCAN puts the filled d bands of Au too high, so any transitions from them begin too low, in a true metal by some tenths of an eV.", "The lowest plasmon is taken as the first energy at which ε₁ rises through zero with an ε₂ under 2, or under 5 if that zero is sharp. The strongest peak of energy loss can lie far higher. Over 8 eV ε₁ often grazes zero, so the plasmon can be many eV wide, and another zero could have counted. Its energy hasn't been tested against measurement."], "structure": {"cell": {"a": 13.233, "b": 4.452, "c": 8.568, "beta": 128.79}, "sites": [["Au", "2a", 0, 0, 0], ["Au", "4i", 0.1204, 0, 0.702], ["Au", "4i", 0.3593, 0, 0.7403], ["Sn", "4i", 0.3697, 0, 0.0887], ["Ge", "4i", 0.1215, 0, 0.3988]], "relaxed_in": "r²SCAN", "starting_structure": "a calculated one from the Alexandria database"}, "values": {"unscreened_plasma_energy_of_free_electrons_eV": 4.75, "least_unscreened_plasma_energy_over_polarisations_eV": 3.87, "polarisation_of_plasmon_and_onset": "in the direction in which the crystal conducts best", "lowest_plasmon_eV": 11.76, "interband_onset_eV": null, "reflectance_percent": {"450 nm": 64, "550 nm": 64, "633 nm": 65, "650 nm": 65}, "permittivity_at_633_nm": {"ε1": -9.7, "ε2": 25}, "interband_ε2": {"0.5 eV": 69, "0.75 eV": 61, "1 eV": 51, "1.25 eV": 43, "1.5 eV": 39, "2 eV": 24, "3 eV": 13, "5 eV": 4.8}, "plasmonic_quality_−ε1/ε2_at_633_nm": 0.39, "colour_CIELAB": {"L*": 84, "a*": 0, "b*": 0, "C*": 1}, "sunlight_absorbed_by_an_opaque_piece_percent": 32, "daylight_through_a_10_nm_film_percent": 18, "width_of_hyperbolic_range_eV": 0.0, "absorption_of_a_small_sphere_in_water_um2_per_um3": {"400 to 700 nm": 13, "700 to 1350 nm": 3.6}, "mean_interband_ε2_from_800_to_2500_nm": 52}, "ground_state": {"method": "r²SCAN", "program": "dft", "energy_above_hull_meV_per_atom": 86, "magnetic_order": "none"}, "notes_on_the_results": {"notes": ["The free electrons' plasma energy is 4.75 eV (5.7 along b, 4.5 perpendicular to the bc plane and 3.9 along c). The plasmon is given for light polarised in the direction in which the crystal conducts best. With the transitions between bands, the lowest plasmon lies at 11.76 eV, where that polarisation's ε₁ rises through zero and ε₂, with the free electrons' part, is 1.5.", "For light polarised in the direction in which the crystal conducts best, the ε₂ of the transitions between bands is already over 1 at 0.3 eV, the lowest energy that is looked at, so no onset is given. A clear window, in which it stays under 1 just above the plasmon, is looked for only where the plasmon lies under 5 eV.", "At 633 nm, depending on the polarisation, the reflectance runs from 61 to 70%, a contrast of 9 points.", "The absorption of a small sphere of it in water has no strong, clear peak between 0.5 and 5 eV, but rises to 109 μm² per μm³ by 5 eV. The sphere's plasmon needs ε₁ near −3.5 and a small ε₂.", "From 0.64 eV to 0.81 eV, ε₁ is negative for one polarisation and positive for another, and that is the widest of several such stretches. But to count as hyperbolic it has to be larger in size than ε₂ in both, and no such range is 0.05 eV wide. Within that stretch it comes nearest at 0.72 eV, where ε is −30 + 49i along b and 5.2 + 70i along a."]}, "run_times": {"this_property": ["r²SCAN single point with independent-particle optics (9 atoms, 300 k-points, 133 bands, k·p interpolation between the k-points): 4.2 min on 4 vCPUs (AMD EPYC)."]}}